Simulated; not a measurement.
{"formula": "RbZnP3O9", "space_group": "R32", "property": "elastic stiffness", "method": {"name": "r²SCAN, from the stresses under strains of about 1% with the atoms relaxed, at 0 K", "program": "dft", "known_error": "In our tests of r²SCAN on semiconductors and insulators without moments, the bulk modulus was typically 6% from the measured one (167 crystals), and the shear modulus 4%, mostly too high (57)."}, "notes": ["The constants are the independent ones, in Voigt's notation, with x along a and y in the plane of a and b.", "The first three moduli are a polycrystal's, as Hill's means of Reuss's and Voigt's bounds, and they give the sound speeds and the Debye temperature. The hydrostatic bulk modulus is a single crystal's, in the limit of zero pressure. The minimum conductivity is Cahill's estimate of what vibrations alone would carry in the same solid fully disordered, at high temperature, and isn't the crystal's.", "An elastically stable crystal can still have unstable vibrations.", "The remaining notes are on the crystal's structure and ground state.", "The gap in r²SCAN is typically 20 to 30% too narrow, by our tests."], "values": {"bulk_modulus_GPa": 50.0, "shear_modulus_GPa": 32.1, "young_modulus_GPa": 79.4, "poisson_ratio": 0.24, "elastically_stable": true, "elastic_constants_GPa": {"C11": 81.1, "C12": 33.4, "C13": 19.1, "C33": 155, "C44": 32.7, "C14": -4.3}, "density_g_per_cm3": 2.88, "hydrostatic_bulk_modulus_GPa": 48.9, "bulk_modulus_bounds_GPa": [48.9, 51.2], "shear_modulus_bounds_GPa": [30.0, 34.3], "universal_anisotropy_index": 0.76, "bulk_over_shear_modulus": 1.56, "young_moduli_along_x_y_z_GPa": [65.4, 65.4, 149], "linear_compressibilities_along_x_y_z_per_TPa": [7.99, 7.99, 4.47], "longitudinal_sound_speed_km_per_s": 5.68, "transverse_sound_speed_km_per_s": 3.34, "mean_sound_speed_km_per_s": 3.7, "debye_temperature_K": 438, "minimum_lattice_thermal_conductivity_W_per_m_K": 1.1}, "structure": {"cell": {"a": 10.273, "c": 7.351}, "sites": [["Rb", "3a", 0, 0, 0], ["Zn", "3b", 0, 0, 0.5], ["P", "9d", 0.4298, 0, 0], ["O", "9e", 0.3422, 0, 0.5], ["O", "18f", 0.0921, 0.9033, 0.3342]], "relaxed_in": "r²SCAN", "starting_structure": "a calculated one from the Materials Cloud three-dimensional crystals database, as copied in the data set Massive Atomic Diversity"}, "ground_state": {"method": "r²SCAN", "program": "dft", "energy_above_hull_meV_per_atom": 8, "magnetic_order": "none"}, "notes_on_the_results": {"notes": ["The remaining notes are on the crystal's structure and ground state.", "The crystal lies 8 meV per atom above another structure of this formula, one from OQMD in space group R3."]}, "run_times": {"this_property": ["r²SCAN relaxation in a fixed cell for the elastic constants, 5 runs (14 atoms, 100 k-points): from 11 s (2 steps) to 25 s (6 steps) on 16 vCPUs (AMD EPYC), summing to 93 s."]}}